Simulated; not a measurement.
{"formula": "Ba3La4O9", "space_group": "R3", "property": "large polarons", "method": {"name": "r²SCAN, by Fröhlich's model and Feynman's solution of it, from the band masses, the Born charges and the vibrations at Γ", "program": "dft", "known_error": "In our tests on six simple semiconductors and halides, the electrons' coupling lay within 20% of the value that follows from measurements in five (listed by Devreese, arXiv:cond-mat/0004497) and was half of it in CuCl (whose measured phonon we took from memory), and holes, edges of d or f bands and compounds of Pb, Bi or Po weren't tested."}, "notes": ["Masses are in electron masses, at the polar phonons' energy from each band edge, and α is the Fröhlich coupling. The model leaves out short-range forces, which can trap a carrier whatever its α.", "Here k is in the reciprocal vectors of the cell that is given.", "The remaining notes are on the crystal's structure and ground state.", "The gap in r²SCAN is typically 20 to 30% too narrow, by our tests."], "structure": {"cell": {"a": 6.364, "c": 27.08}, "sites": [["Ba", "3a", 0, 0, 0], ["Ba", "3a", 0, 0, 0.1722], ["Ba", "3a", 0, 0, 0.5729], ["La", "3a", 0, 0, 0.305], ["La", "3a", 0, 0, 0.4324], ["La", "3a", 0, 0, 0.7401], ["La", "3a", 0, 0, 0.8691], ["O", "9b", 0.0183, 0.6154, 0.0333], ["O", "9b", 0.0732, 0.3376, 0.92], ["O", "9b", 0.0776, 0.7357, 0.4791]], "relaxed_in": "r²SCAN", "starting_structure": "a calculated one from the Alexandria database"}, "values": {"electron_frohlich_coupling": 3.05, "electron_polaron_binding_meV": 159, "electron_polaron_mass_m_e": 1.3, "hole_frohlich_coupling": null, "hole_polaron_binding_meV": null, "hole_polaron_mass_m_e": null, "mean_longitudinal_polar_phonon_meV": 50}, "ground_state": {"method": "r²SCAN", "program": "dft", "energy_above_hull_meV_per_atom": 55, "magnetic_order": "none"}, "notes_on_the_results": {"notes": ["ε∞ is 3.96 and ε₀ is 29.1, and 1/ε∞ − 1/ε₀, as a mean over directions, is 0.218. The longitudinal polar modes that screen most lie between 23 and 67 meV.", "Electrons, at Γ: the conductivity mass is 0.67, and α uses ⟨√m⟩² = 0.67. Summed over the polar modes, α is 3.05, and with a mean phonon of 50 meV the length √(ħ/2mω) is 10.7 Å. The polaron is bound by 159 meV, and its mass is 1.3.", "Holes, at Γ: the conductivity mass is 2.0, and α uses ⟨√m⟩² = 3.1. Summed over the polar modes, α is 6.57, and with a mean phonon of 50 meV the length √(ħ/2mω) is 5.0 Å. The polaron is bound by 374 meV, and its mass is 14. By direction and band, the masses run from about 2.4 to 15 or more, so one mass stands for them only roughly. The polaron's binding and mass are unsure, since so strongly coupled a carrier may well trap itself and hop, which a large polaron's model doesn't describe. None of these numbers for the holes counts as a value, since their band is so far from a parabola that the fitted conductivity mass may be far too light, and since in r²SCAN another valley at the zone-boundary point k = (0, 0.5, 1), or a flat stretch of the band, lies within 0.05 eV of their edge, and the model leaves that out."]}, "run_times": {"this_property": ["r²SCAN DFPT Γ-point phonons, permittivity and Born charges with their ground state (16 atoms, 32 k-points, further k-points of its own for the field's response): 40 s on 16 vCPUs (AMD EPYC).", "r²SCAN single point with band energies (16 atoms, 32 k-points, bands at 77 k-points): 25 s on 16 vCPUs (AMD EPYC).", "r²SCAN single point with band energies, 3 runs (16 atoms, 32 k-points): from 15 s (bands at 7 k-points) to 23 s (bands at 22 k-points) on 4 vCPUs (AMD EPYC), summing to 58 s.", "Together these used 21 vCPU-minutes."]}}